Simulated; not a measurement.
{"material": "amorphous Zr₁O₁.₄₅N₀.₃₆ on monolayer MoTe₂", "family": "amorphous insulators on monolayer channels", "design": {"channel": "MoTe2", "host": "Zr", "guest": null, "share": 0.5, "nitrogen": 0.2}, "what": "band alignment of amorphous Zr₁O₁.₄₅N₀.₃₆ and monolayer MoTe₂, as the mean of 16 stacks", "method": "A stack is periodic, with one perfect trigonal prismatic sheet of 12 formula units between the two faces of a film of the insulator. The film was melted and quenched alone by the learned potential PET-MAD, with every mass set to 25 u, and four hydrogens on each face, which extra anions balance (two H₂O in an oxide). Restraints kept it within 21 Å, the anions apart, and each hydrogen on an anion near its face. That potential, with D3's dispersion, laid the sheet on the film and set the stack's height. Then r²SCAN+rVV10 relaxed its atoms for up to about eight steps at Γ, and r²SCAN at one other k-point lined up the sheet and the film's middle by the potentials at their atoms. The insulator's edges are medians over 6 cells of the glass alone, which PET-MAD quenched and r²SCAN relaxed. They are from PBE0 with 1/ε∞ of exact exchange, in one snapshot of PET-MAD's zero-point and 300 K vibrations. The sheet is cut from the 2H crystal, as r²SCAN+rVV10 relaxes that. Its edges are the free sheet's in HSE06, each moved as spin–orbit coupling moves r²SCAN's. The code is our DFT code, but for the crystal, the spin–orbit shifts and the glass's ε∞, which are VASP's. The optical permittivity is from r²SCAN in VASP.", "check_against_measurements": {"summary": "This method failed its check, against 20 barriers for holes by photoemission on MoS₂ and WS₂ of one or more layers. A change of insulator was 1.31 eV off (root mean square), where 0.5 was allowed and predicting no change gives 1.28. The values were 1.0 eV off, and the worst, one each of TiO₂ and ZnO, 2.5 eV. Three changes of channel on silica were 0.95 eV off, against 0.57. Six conduction edges by internal photoemission were from 0.4 eV too low to 1.4 eV too high. These figures are from before hydrogen was tethered to the anions in the melt. The channel's gap, which the barrier for electrons subtracts, is unchecked, as are the density, the permittivity and the bonds.", "properties": {}}, "caveats": ["The barriers rest on the dipoles of the film's faces, which the potential and the assumed amount of hydrogen set, and the standard errors leave that out. The potential feels no long-range field, and nothing keeps a film unpolarised. So a stack's barriers are for the film's middle, between faces whose own can differ by 2 eV. An insulator that is grown on a sheet may meet it quite differently, and its screening of the sheet's gap isn't included.", "A stack has a gap if r²SCAN gives it over 0.3 eV at its one k-point. The others are averaged in, and the mean is unsound if they are the majority.", "By our own rule, a cell is partly crystallised if its cations' strongest Bragg peak is over half a perfect crystal's. Glassy ones have 0.15 to 0.4 of it, and some lie between.", "The hybrid's gaps of these glasses can miss those of real films by about 2 eV either way. Silica's is 9.9 eV against a measured 8.9 (Afanas'ev and Stesmans, 2000).", "The quick quench leaves defects in some films, such as molecules of water, or silicon with under four anions."], "percent_of_stacks_with_a_gap": 100.0, "channel_gap_ev": 1.373, "values": {"electron_barrier_ev": 1.17, "hole_barrier_ev": 1.595, "insulator_gap_ev": 4.139, "density_g_cm3": 5.311, "optical_permittivity": 5.245}, "standard_errors_of_sampling": {"electron_barrier_ev": 0.083, "hole_barrier_ev": 0.11, "insulator_gap_ev": 0.075, "density_g_cm3": 0.037, "optical_permittivity": 0.016}, "standard_deviation_between_stacks_ev": 0.282, "with_the_glass_edges_from": {"r2scan": {"electron_barrier_ev": 0.796, "hole_barrier_ev": 1.106}, "hse06": {"electron_barrier_ev": 1.1, "hole_barrier_ev": 1.63}, "dielectric_dependent_pbe0_at_rest": {"electron_barrier_ev": 1.271, "hole_barrier_ev": 1.74}}, "partly_crystallised_but_counted_with_the_rest": {"stacks": "0 of 16", "cells_of_the_glass": "0 of 6"}, "estimate_for_four_sheets": {"how": "No such stack was calculated. Four free sheets' edges are placed by the potentials at their outermost sheet's atoms, in the monolayer's line-up. They are from a 6×6 k-mesh, which can widen the gap by about 0.1 eV.", "electron_barrier_ev": 1.19, "hole_barrier_ev": 1.588, "channel_gap_ev": 1.36}, "definitions": "The barrier for holes is the channel's valence edge less the insulator's, and that for electrons is the insulator's conduction edge less the channel's. By our own rule, the glass's valence edge passes over one filled level for every 20 anions, which in oxides usually puts it 0.2 to 0.7 eV under the highest, and with nitrogen can put it further. Its conduction edge passes over up to as many empty levels that are spread over fewer than ten atoms.", "run_times": ["r²SCAN and HSE06 on the channel in our DFT code, 2 runs (3 to 12 atoms): 17 to 235 s each on 16 vCPUs (AMD EPYC, Intel Xeon).", "melt, quench and vibrations of the glass with PET-MAD, 6 runs (101 atoms): 2,112 to 2,162 s each on 4 vCPUs (AMD EPYC).", "r²SCAN relaxation of the glass in our DFT code, 6 runs (101 atoms): 88 to 740 s each on 16 vCPUs (AMD EPYC).", "levels of the glass in our DFT code, once with HSE06 and twice with dielectric-dependent PBE0, 6 runs (101 atoms): 194 to 850 s each on 16 vCPUs (AMD EPYC, Intel Xeon).", "melt and quench of the film with PET-MAD, 16 runs (150 atoms): 984 to 2,582 s each on 4 vCPUs (AMD EPYC, Intel Xeon).", "relaxation of the sheet on the film with PET-MAD and D3, 16 runs (186 atoms): 273 to 672 s each on 4 vCPUs (AMD EPYC, Intel Xeon).", "r²SCAN+rVV10 relaxation of the stack in our DFT code, 16 runs (186 atoms): 106 to 257 s each on 16 vCPUs (AMD EPYC, Intel Xeon)."]}